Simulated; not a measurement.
{"formula": "GdAgGe", "space_group": "P-62m", "property": "surface energy and work function", "of": {"face": "(0 0 0 1)", "terminations": ["Gd3Ge, with Ag3Ge2 at 2.12 Å beneath it as cut", "Ag3Ge2, with Gd3Ge at 2.12 Å beneath it as cut"]}, "method": {"name": "r²SCAN on a slab", "program": "dft", "known_error": "In our r²SCAN tests on four faces of Fe and Ni, work functions were 0.25 to 1.0 eV too low, and Fe's mean surface energy matched measurement; other magnets' are untested."}, "notes": ["The slab was started in the crystal's magnetic order, and no other was tried at the face.", "The surface stress is rough: in our test on one face of a metal, it went from 0.8 to 1.9 N/m with the mesh and the thickness.", "The moments are sizes, for each element's outermost atoms, however deep those lie. Each is within a sphere whose radius is about 0.4 of its atom's shortest bond, so a change in that bond at the face changes the value by that alone.", "The cut breaks 20.1 Gd–Ag (3.21 to 3.36 Å), 13.4 Gd–Ge (3.03 Å) and 6.7 Ag–Ge (2.78 Å) bonds per nm², for the two new faces together.", "The slab's two sides differ, so its energy and stress are their means, and any pair of numbers is in the order of the terminations.", "The slab is bare and stoichiometric. A learned potential (PET-OMat, with Tb for Gd) chose its cut and starting positions, from which r²SCAN relaxed it, with its middle held. A reconstruction may have been missed, and no other thickness was tried.", "The remaining notes are on the crystal's structure and ground state.", "r²SCAN can choose the wrong magnetic order in a metal."], "caution": "The crystal's structure or ground state is in some doubt; see the notes after the results.", "structure": {"cell": {"a": 7.19, "c": 4.241}, "sites": [["Gd", "3f", 0.4153, 0, 0], ["Ag", "3g", 0.7502, 0, 0.5], ["Ge", "1a", 0, 0, 0], ["Ge", "2d", "1/3", "2/3", 0.5]], "relaxed_in": "r²SCAN", "starting_structure": "a measured one from the Crystallography Open Database", "slab": {"atoms": 54, "thickness_A": 12.7, "surface_cell": {"a": 7.19, "b": 12.45, "gamma": 90.0}}}, "values": {"mean_surface_energy_J_per_m2": 1.53, "work_function_eV": [3.4, 4.77], "mean_tensile_surface_stress_averaged_over_directions_N_per_m": 1.0, "outer_atoms_move_out_from_slab_middle_A": [{"Gd": -0.06, "Ge": 0.15}, {"Ag": -0.12, "Ge": -0.05}], "moment_within_spheres_of_topmost_atoms_μB": [{"Gd": 7.2}, {"Gd": 7.1}], "their_moment_within_spheres_in_the_crystal_μB": [{"Gd": 7.09}, {"Gd": 7.09}]}, "ground_state": {"method": "r²SCAN", "program": "dft", "energy_above_hull_meV_per_atom": 0, "magnetic_order": "antiferromagnetic", "kind_of_order_is_decided_in_this_method": false}, "notes_on_the_results": {"notes": ["The remaining notes are on the crystal's structure and ground state.", "Learned potentials relaxed some other structures of this formula and put them higher, and DFT didn't calculate them, so one may still be lower.", "The magnetic order is undecided, since the lowest states are too close to rank with confidence."]}, "run_times": {"this_property": ["The learned potential PET-OMat, first guess at the structure, which DFT may not use (18 atoms): 13 s on 4 vCPUs (AMD EPYC).", "The learned potential PET-OMat, screening and relaxations of candidate slabs, 3 runs (at most 96 atoms): from 40 s (1 face) to 3.4 min (10 faces) on 16 vCPUs (AMD EPYC), summing to 4.8 min.", "r²SCAN relaxation in a fixed cell, 5 runs (spin-polarised, cell with vacuum): from 87 s (18 atoms, 54 k-points, 4 steps) to 7.3 min (54 atoms, 18 k-points, 5 steps) on 16 vCPUs, summing to 24 min.", "r²SCAN single point, 9 runs (spin-polarised): from 1.7 min (18 atoms, 104 k-points, cell with vacuum) to 11 min (72 atoms, 25 k-points, cell with vacuum) on 16 vCPUs (AMD EPYC), summing to 43 min.", "Together these used 19 vCPU-hours.", "These runs were for 5 cuts of its faces together."]}}